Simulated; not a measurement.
{"series": "surface segregation, as the face changes (dopant: Sn; its sublattice: cation sites; crystal: GaAs; cover: none)", "what_changes": "the face", "about": "These values are gathered from the members' own records, and the series may have further members that aren't given here. A pair of members is compared in the methods that have both. The methods disagree on it if two put it in opposite orders, each by more than any stated margin, and it's otherwise too close to tell if one is within that margin. Signs are counted likewise. A percentage is null where the mean size is within the margin. Agreement between methods doesn't show that they're right.", "quantities": [{"quantity": "the segregation energy from a deep layer to the lowest site in the outermost layer of the atoms that it replaces, with any cover left in place, in eV", "methods_and_checks": ["Plane-wave PAW DFT on slabs in the DFT code, with no zero-point terms. The structures were relaxed with r²SCAN+rVV10, and any other method is a single point on those. This sort of step missed our check against measurements. Against 6 measured segregation enthalpies on Si(001) and Ge(001), r²SCAN+rVV10 was off by 0.29 eV on average (53% of their mean size), and too low in 4. On the same structures the error was 0.30 eV (53%) in HSE06-D3(BJ), 0.26 eV (47%) in rev-vdW-DF2, 0.28 eV (51%) in RPBE. Of 9 differences over 0.3 eV between those cases, r²SCAN+rVV10 had the right sign in 8, and was off by 0.39 eV (72%) on average. The references are all one laboratory's, from growth that may not have reached equilibrium, and no compound was checked. RPBE has no dispersion term, so can put a state that dispersion binds, as it does a large adsorbed molecule, far too high. The methods' agreement is therefore also counted without it. "], "members": [{"member": "(001)-c(4×4)β", "note": "The program warned of one of its states in HSE06-D3(BJ).", "r²SCAN+rVV10": -0.7, "HSE06-D3(BJ)": -0.77, "rev-vdW-DF2": -0.56, "RPBE": -0.57}, {"member": "(001)-β2(2×4)", "note": "Its own record lists a doubt. Its deep reference's carrier is trapped far from the dopant, so the value depends on that depth.", "r²SCAN+rVV10": -0.83, "HSE06-D3(BJ)": -0.87, "rev-vdW-DF2": -0.74, "RPBE": -0.72}, {"member": "(110)", "note": "On a finer k-mesh, r²SCAN+rVV10 gives -1.08 eV. The program warned of one of its states in HSE06-D3(BJ).", "r²SCAN+rVV10": -1.17, "HSE06-D3(BJ)": -1.22, "rev-vdW-DF2": -0.99, "RPBE": -1.03}, {"member": "(111)A-2×2", "r²SCAN+rVV10": -0.63, "HSE06-D3(BJ)": -0.46, "rev-vdW-DF2": -0.68, "RPBE": -0.79}, {"member": "(111)B-2×2", "note": "On a finer k-mesh, r²SCAN+rVV10 gives -0.43 eV.", "r²SCAN+rVV10": -0.48, "HSE06-D3(BJ)": -0.53, "rev-vdW-DF2": -0.23, "RPBE": -0.26}], "agreement": {"margin": 0.03, "all methods but RPBE": {"on_each_member's_sign": {"agree": 5, "disagree": 0}, "on_each_pair's_order": {"agree": 8, "disagree": 2}}, "all methods": {"on_each_member's_sign": {"agree": 5, "disagree": 0}, "on_each_pair's_order": {"agree": 7, "disagree": 3}}, "HSE06-D3(BJ) against r²SCAN+rVV10": {"on_each_member's_sign": {"agree": 5, "disagree": 0}, "on_each_pair's_order": {"agree": 9, "disagree": 1}, "mean_difference": -0.008, "mean_absolute_difference_as_percent_of_the_mean_size": 10.0, "mean_absolute_difference_in_changes_between_members_as_percent_of_their_mean_size": 31.0}, "rev-vdW-DF2 against r²SCAN+rVV10": {"on_each_member's_sign": {"agree": 5, "disagree": 0}, "on_each_pair's_order": {"agree": 9, "disagree": 1}, "mean_difference": 0.122, "mean_absolute_difference_as_percent_of_the_mean_size": 18.6, "mean_absolute_difference_in_changes_between_members_as_percent_of_their_mean_size": 43.7}, "RPBE against r²SCAN+rVV10": {"on_each_member's_sign": {"agree": 5, "disagree": 0}, "on_each_pair's_order": {"agree": 8, "disagree": 2}, "mean_difference": 0.088, "mean_absolute_difference_as_percent_of_the_mean_size": 19.9, "mean_absolute_difference_in_changes_between_members_as_percent_of_their_mean_size": 50.0}}}, {"quantity": "the segregation energy from a deep layer to the lowest site in the second outermost layer of the atoms that it replaces, with any cover left in place, in eV", "methods_and_checks": ["Plane-wave PAW DFT on slabs in the DFT code, with no zero-point terms. The structures were relaxed with r²SCAN+rVV10, and any other method is a single point on those. This sort of step missed our check against measurements. Against 6 measured segregation enthalpies on Si(001) and Ge(001), r²SCAN+rVV10 was off by 0.29 eV on average (53% of their mean size), and too low in 4. On the same structures the error was 0.30 eV (53%) in HSE06-D3(BJ), 0.26 eV (47%) in rev-vdW-DF2, 0.28 eV (51%) in RPBE. Of 9 differences over 0.3 eV between those cases, r²SCAN+rVV10 had the right sign in 8, and was off by 0.39 eV (72%) on average. The references are all one laboratory's, from growth that may not have reached equilibrium, and no compound was checked. RPBE has no dispersion term, so can put a state that dispersion binds, as it does a large adsorbed molecule, far too high. The methods' agreement is therefore also counted without it. "], "members": [{"member": "(001)-c(4×4)β", "note": "The program warned of one of its states in HSE06-D3(BJ).", "r²SCAN+rVV10": -0.32, "HSE06-D3(BJ)": -0.37, "rev-vdW-DF2": -0.24, "RPBE": -0.25}, {"member": "(001)-β2(2×4)", "note": "Its own record lists a doubt. Its deep reference's carrier is trapped far from the dopant, so the value depends on that depth.", "r²SCAN+rVV10": -0.36, "HSE06-D3(BJ)": -0.35, "rev-vdW-DF2": -0.36, "RPBE": -0.31}, {"member": "(110)", "note": "On a finer k-mesh, r²SCAN+rVV10 gives -0.37 eV. The program warned of one of its states in HSE06-D3(BJ).", "r²SCAN+rVV10": -0.45, "HSE06-D3(BJ)": -0.5, "rev-vdW-DF2": -0.36, "RPBE": -0.39}, {"member": "(111)A-2×2", "r²SCAN+rVV10": -0.2, "HSE06-D3(BJ)": -0.21, "rev-vdW-DF2": -0.09, "RPBE": -0.14}, {"member": "(111)B-2×2", "note": "On a finer k-mesh, r²SCAN+rVV10 gives -0.07 eV.", "r²SCAN+rVV10": -0.1, "HSE06-D3(BJ)": -0.09, "rev-vdW-DF2": -0.07, "RPBE": -0.08}], "agreement": {"margin": 0.03, "all methods but RPBE": {"on_each_member's_sign": {"agree": 5, "disagree": 0}, "on_each_pair's_order": {"agree": 7, "disagree": 0, "too_close_to_tell": 3}}, "all methods": {"on_each_member's_sign": {"agree": 5, "disagree": 0}, "on_each_pair's_order": {"agree": 7, "disagree": 0, "too_close_to_tell": 3}}, "HSE06-D3(BJ) against r²SCAN+rVV10": {"on_each_member's_sign": {"agree": 5, "disagree": 0}, "on_each_pair's_order": {"agree": 9, "disagree": 0, "too_close_to_tell": 1}, "mean_difference": -0.018, "mean_absolute_difference_as_percent_of_the_mean_size": 9.1, "mean_absolute_difference_in_changes_between_members_as_percent_of_their_mean_size": 20.9}, "rev-vdW-DF2 against r²SCAN+rVV10": {"on_each_member's_sign": {"agree": 5, "disagree": 0}, "on_each_pair's_order": {"agree": 8, "disagree": 0, "too_close_to_tell": 2}, "mean_difference": 0.062, "mean_absolute_difference_as_percent_of_the_mean_size": 21.7, "mean_absolute_difference_in_changes_between_members_as_percent_of_their_mean_size": 32.6}, "RPBE against r²SCAN+rVV10": {"on_each_member's_sign": {"agree": 5, "disagree": 0}, "on_each_pair's_order": {"agree": 10, "disagree": 0}, "mean_difference": 0.052, "mean_absolute_difference_as_percent_of_the_mean_size": 18.2, "mean_absolute_difference_in_changes_between_members_as_percent_of_their_mean_size": 12.8}}}]}